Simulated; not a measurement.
{"title": "Selective deposition: binding and first reactions of Mo(PhEt)₂ [bis(ethylbenzene)molybdenum] on dried amorphous SiO₂, with strained, exposed Si and 1.4 free OH per nm²", "notation": "A star marks what is bound to the surface. ·H marks a molecule or ligand that has taken up a hydrogen. PhEt is ethylbenzene.", "series": [{"series": "Selective deposition: Mo(PhEt)₂ [bis(ethylbenzene)molybdenum] on each surface", "what_changes": "the surface"}, {"series": "Selective deposition: each precursor on dried amorphous SiO₂, with strained, exposed Si and 1.4 free OH per nm²", "what_changes": "the precursor"}], "method": {"slab": "The slab was cut from a glass that the learned potential PET-MAD-S 1.6 quenched from the melt, and that r²SCAN+rVV10 relaxed to zero stress. Its lower part is held, and the cut bonds there are capped with H or OH. That potential chose which silanols to condense, and annealed the top, and r²SCAN+rVV10 then chose among several forms. For this record DFT relaxed all but the 34 held atoms of the slab's 95 (Si₂₉H₈O₅₈), in a periodic cell of 12.05 by 12.04 Å at 91° (1.45 nm²) that is 32.5 Å high.", "dft": "Plane-wave PAW DFT, with a cutoff of 540 eV (around which the plane waves fade out), the Γ point alone, Gaussian smearing of 0.01 eV and a dipole correction. Each gas is one molecule in a box, at the same cutoff. Structures were converged on r²SCAN+rVV10's own forces, to 0.03 eV/Å unless a doubt says otherwise, by our optimiser, in which a learned potential only chooses the next point. Each energy is then a single point with a search for lower electronic states, magnetic ones included. The values in HSE06-D3(BJ), optB88-vdW and rev-vdW-DF2 are such single points on r²SCAN+rVV10's structures, and not those methods' own minima or saddles. ωB97M-V was run only where r²SCAN+rVV10 gives the slab a gap of over 1.2 eV in all the states concerned.", "search_for_poses": "Poses of the whole molecule were proposed by the learned potential PET-MAD-S 1.6.0 and another learned potential, from 240 starts and by brief heating. DFT relaxed 7 of the lowest. The bound state is the lowest that stayed whole, of those and of the reactions' own starts, and a lower one may exist.", "search_for_reactions": "The sorts of reaction were chosen by rule, from the molecule's groups and the face's sites. Each was searched with the potential PET-MAD (PET-MAD-S 1.6, learned from r²SCAN without spin), with D3(BJ) added, from many docked starts at a few sites of each kind and from the lowest poses, by climbing from half-made bonds and by driving them. A second search with a learned potential proposed further paths. DFT followed the likeliest paths of the likeliest sorts, going by their tops and by how firmly their products are held. A product is its own path's, and a lower one may lie at another site. A saddle has a negative curvature in DFT, and was followed down on both sides. No barrier was searched for between the gas, the bound state and a path's own start. A lower path, or another reaction altogether, may exist.", "warnings": "The optimiser's points go through the program's interface for dynamics, which can warn of a trajectory's energy whenever the search jumps to an unrelated structure. A real change of electronic state at a given structure shows against its single point, and is then listed as a doubt.", "states": "All of these are r²SCAN+rVV10's, unless a key names another method. An atom's number is its place in the cell, and a bonded neighbour is any atom within about 1.3 times the sum of the covalent radii, which at a saddle can be a mere contact. Energies count from the surface before the step, with any arriving gas far away. An imaginary wavenumber is from DFT's curvature along a direction that the optimiser's model gave, so its size is a lower limit. Atoms' moments are Hirshfeld's. A slab's gap and edges are those of the whole thin slab at its k-points, surface states and underside included, so they aren't the material's own. Where a molecule has no bound empty level, its LUMO is a state of its box. The dipole is the whole cell's, and is positive where its positive end is on top. Lists of vibrations hold the other atoms still, and so can give a smaller imaginary one. Positions are those of the molecule and the atoms that hold it, with the vacuum along +z."}, "known_errors": ["This method's transition states missed our check against measurements: r²SCAN+rVV10 put 18 of 19, mostly of small molecules on silicon and metals, lower against the gas than experiments do, and was off by 0.38 eV on average (76% of their mean size, or 3.7 decades in a rate at 250 °C), and rev-vdW-DF2 by 0.30 eV (59%). A second check judged r²SCAN+rVV10's mean errors by pass marks that we fixed beforehand. Its measurements are mostly of small molecules, and its desorptions mostly of weakly bound ones, near 200 K. The 55 free-energy barriers to desorption from metals were 22% off, mostly too high, which passes, but is no better than guessing one value for all (rev-vdW-DF2 was 30% off, mostly too low, and misses). Without Au and Ag r²SCAN+rVV10's error is 32%, which would miss. The 31 on bare oxides and graphite were 18% off, which passes (rev-vdW-DF2 was 29% off, and misses). The 20 prefactors of desorption were 1.5 decades off, mostly too high, which only just passes, but is no better than guessing one value for all. The 16 free-energy barriers to a first reaction on metals were 26% off, mostly too low, which misses (rev-vdW-DF2 was 26% off, mostly too low, and misses). The 14 free-energy barriers to a layer's decomposition on metals were 51% off, mostly too high, which misses, and is no better than guessing one value for all (rev-vdW-DF2 was 50% off, and misses). The worst was four times too high, in a perfect layer that left its fragments no free site, and 3 more layers gave no value. The 10 chances that a precursor reacts at a collision were 4.2 decades off, too high in 8, which misses, and is no better than guessing one value for all (rev-vdW-DF2 was 4.0 decades off, too high in 8, and misses). About half of those references are our estimates from the dose that saturates a face, whereas the calculation is for its best site. The 12 chances that H₂ or CH₄ reacts at a collision with a metal were 1.6 decades off, too high in 12, which passes (rev-vdW-DF2 was 1.0 decades off, too high in 10, and passes). The 43 full layers' densities were 27% off, which misses. On metals the outcome was right for 42 of 43 molecules that react on heating, and 18 of 27 that leave whole, which misses. Another 5 of its slowest cases hadn't ended. No rate was checked for a precursor of Mo, Ru or Hf, on a native oxide, or for any precursor on a layer.", "In r²SCAN+rVV10, 39 bound states moved by 0.02 eV on average (1% of the binding), and by 0.2 eV at most. The tops of 34 fastest reactions moved by 0.11 eV (11% of the barrier): four were lower by 0.1 to 0.5 eV, and three were higher, the worst by 0.8 and 1.2 eV. Once a slower reaction's top fell by 0.5 eV, which made it the fastest. Both searches share their potentials and their rules for sites, so they can miss the same path.", "Outside the rates, energies are electronic ones, extrapolated to no smearing, with no zero-point, thermal or entropy terms and no spin–orbit coupling. They hold for this slab and coverage, and the slab's size wasn't varied for this case.", "The face is one ideal slab, without steps, defects or impurities other than any that its description names, and it carries one such molecule in each cell.", "These are calculated steps on ideal slabs, and no forecast of whether or where a film grows, even where the methods agree. A rule that we built on such steps called 22 of 50 published cases of selective deposition rightly (44%), where always saying “no selectivity” gets 25.", "The dried SiO₂ slab isn't in its lowest form. The values here count from the slab as it was prepared, unless they say otherwise."], "doubts": ["This is one patch of 1.5 nm² of one glass, whose sites differ from each other and from other patches'. It has strained small rings, and hollows about 5 Å deep. Its two silanols are a vicinal pair, with no hydrogen bond. One top Si is strongly flattened, and may be unusually reactive."], "binding": {"value": {"quantity": "adsorption energy, which is negative where it binds. With its sign turned it's the barrier to desorption, if none lies in the way of adsorption", "eV": {"HSE06-D3(BJ)": -1.13, "optB88-vdW": -1.37, "rev-vdW-DF2": -0.97}}, "relaxed_poses_above_the_lowest_in_r²SCAN+rVV10_eV": "0.00, 0.06, 0.08, 0.48, 0.49 (it reacted), 0.55 (it reacted), 0.84. These are the relaxations' own energies, before any search for a lower magnetic state.", "held_by": "1 bond between its Mo and the face's Si", "shortest_distances_Å": {"its Mo to the face's Si": 2.84}, "its_most_stretched_bond": "Mo–C, by 5%", "states": {"the surface alone": {"bonded_neighbours_Å": {"Si74": "O63 1.63, O93 1.64, O78 1.64, O77 1.68"}, "bader_charges_e": {"Si74": 3.33}, "gap_eV": {"r²SCAN+rVV10": 5.8, "HSE06-D3(BJ)": 6.91}, "band_edges_from_the_vacuum_eV": {"r²SCAN+rVV10": {"highest_filled": -8.0, "lowest_empty": -2.2}, "HSE06-D3(BJ)": {"highest_filled": -8.93, "lowest_empty": -2.02}}, "dipole_e_Å": -0.41}, "the free molecule": {"bonded_neighbours_Å": {"Mo96": "12 C at 2.27 to 2.28", "C119": "H129 1.08, C118 1.42, C120 1.42, Mo96 2.28"}, "bader_charges_e": {"Mo96": 1.01, "C119": -0.11}, "homo_lumo_gap_eV": {"r²SCAN+rVV10": 1.87, "HSE06-D3(BJ)": 2.75}}, "the bound molecule": {"bonded_neighbours_Å": {"Si74": "O78 1.69, O63 1.70, O93 1.77, O77 1.80, Mo96 2.84", "Mo96": "12 C at 2.24 to 2.40, Si74 2.84", "C119": "H129 1.08, C120 1.40, C118 1.42, Mo96 2.37"}, "bader_charges_e": {"Si74": 2.76, "Mo96": 1.08, "C119": -0.11, "sum over the atoms from the gas": 0.7}, "gap_eV": {"r²SCAN+rVV10": 2.46, "HSE06-D3(BJ)": 3.26}, "dipole_e_Å": 0.5}}, "vibrations": {"method": "r²SCAN+rVV10, harmonic, with imaginary wavenumbers written as negative", "moving_atoms": "C16H20MoSi", "zero_point_energy_less_the_reactants_eV": 0.1, "wavenumbers_per_cm": [3233, 3208, 3204, 3195, 3185, 3181, 3178, 3178, 3162, 3154, 3123, 3106, 3103, 3099, 3083, 3060, 3037, 3022, 3015, 3013, 1557, 1540, 1524, 1505, 1503, 1500, 1491, 1488, 1483, 1477, 1476, 1474, 1438, 1432, 1419, 1408, 1394, 1381, 1346, 1341, 1333, 1325, 1270, 1266, 1225, 1219, 1174, 1165, 1163, 1151, 1102, 1093, 1073, 1062, 1036, 1033, 1030, 1023, 1015, 1005, 994, 977, 973, 970, 944, 924, 916, 911, 900, 871, 831, 824, 802, 790, 779, 773, 675, 669, 624, 606, 588, 567, 560, 502, 497, 474, 464, 445, 425, 401, 396, 382, 364, 343, 338, 321, 306, 255, 245, 220, 218, 198, 185, 135, 124, 118, 99, 89, 79, 73, 49, 42, 31, 22]}, "positions_Å": "O63 6.87 3.08 13.22; Si74 7.16 2.71 14.86; O77 6.01 1.33 14.73; O78 8.50 1.70 15.05; O93 8.11 4.19 15.07; Mo96 5.38 3.54 16.91; C97 1.08 1.90 15.51; C98 2.58 1.72 15.76; C99 3.31 3.02 15.86; C100 4.16 3.48 14.84; C101 4.82 4.73 14.93; C102 4.61 5.58 16.03; C103 3.75 5.14 17.05; C104 3.13 3.87 16.98; H105 0.59 0.94 15.35; H106 0.60 2.37 16.37; H107 0.90 2.51 14.63; H108 3.03 1.13 14.96; H109 2.72 1.15 16.69; H110 4.34 2.85 13.98; H111 5.47 5.04 14.12; H112 5.12 6.53 16.09; H113 3.58 5.77 17.91; H114 2.48 3.55 17.79; C115 5.31 -0.45 19.53; C116 4.77 0.47 18.44; C117 5.54 1.75 18.35; C118 6.77 1.81 17.67; C119 7.55 3.00 17.65; C120 7.11 4.17 18.28; C121 5.89 4.12 19.00; C122 5.14 2.91 19.06; H123 4.73 -1.37 19.59; H124 6.35 -0.71 19.34; H125 5.27 0.04 20.51; H126 3.72 0.70 18.64; H127 4.81 -0.04 17.47; H128 7.12 0.95 17.12; H129 8.49 3.00 17.12; H130 7.68 5.09 18.22; H131 5.52 5.00 19.51; H132 4.19 2.90 19.59"}, "reactions": [{"sort": "loss of its PhEt to the gas", "equation": "Mo(PhEt)₂ → Mo(PhEt)* + PhEt, with further changes of bonds", "reacting_bonds": {"where_the_path's_search_began": "at an O atom bonded to two Si", "bonds_to_form": ["Mo96–O93"], "bonds_to_break": ["Mo96–C99", "Mo96–C100", "Mo96–C101", "Mo96–C102", "Mo96–C103", "Mo96–C104"]}, "outcome": "5 saddles were found on the path. The product has a lower form, which a learned potential found and DFT relaxed, and the way to it wasn't calculated.", "doubts": ["Some of these results are doubtful; see the notes after them."], "values": [{"quantity": "barrier, from the bound molecule to the highest saddle", "eV": {"r²SCAN+rVV10": 1.2, "HSE06-D3(BJ)": 1.31, "optB88-vdW": 1.08, "rev-vdW-DF2": 1.2}, "agreement": "The slab's 4 methods with dispersion span 0.23 eV, or 19% of r²SCAN+rVV10's value."}, {"quantity": "energy of the highest saddle, from the reactants apart", "eV": {"r²SCAN+rVV10": 0.11, "HSE06-D3(BJ)": 0.18, "optB88-vdW": -0.29, "rev-vdW-DF2": 0.24}, "agreement": "The slab's 4 methods with dispersion disagree on the sign, and span 0.53 eV, or 482% of r²SCAN+rVV10's value."}, {"quantity": "reaction energy with all the products on the surface, from the reactants apart", "eV": {"r²SCAN+rVV10": -0.75, "HSE06-D3(BJ)": -0.89, "optB88-vdW": -1.22, "rev-vdW-DF2": -0.64}, "agreement": "The slab's 4 methods with dispersion agree on the sign, and span 0.58 eV, or 77% of r²SCAN+rVV10's value."}, {"quantity": "reaction energy with the by-product in the gas, from the reactants apart", "eV": {"r²SCAN+rVV10": -0.02, "HSE06-D3(BJ)": -0.1, "optB88-vdW": -0.32, "rev-vdW-DF2": -0.06}, "agreement": "The slab's 4 methods with dispersion agree on the sign, and span 0.30 eV."}, {"quantity": "the same, with the product in its settled form", "eV": {"r²SCAN+rVV10": -0.18, "HSE06-D3(BJ)": -0.24, "optB88-vdW": -0.44, "rev-vdW-DF2": -0.17}, "agreement": "The slab's 4 methods with dispersion agree on the sign, and span 0.27 eV, or 150% of r²SCAN+rVV10's value."}, {"quantity": "desorption energy of the by-product, which includes the surface's relaxation afterwards, with no barrier searched for", "eV": {"r²SCAN+rVV10": 0.73, "HSE06-D3(BJ)": 0.79, "optB88-vdW": 0.9, "rev-vdW-DF2": 0.58}, "agreement": "The slab's 4 methods with dispersion agree on the sign, and span 0.32 eV, or 44% of r²SCAN+rVV10's value."}], "notes": ["Where two minima follow each other on the path, the saddle between them wasn't located. They can differ in conformation or in bonding."], "states": [{"state": "the path's start", "is": "a minimum", "lengths_Å": {"Mo96–O93": 3.35, "Mo96–C99": 2.37, "Mo96–C100": 2.4, "Mo96–C101": 2.37, "Mo96–C102": 2.34, "Mo96–C103": 2.29, "Mo96–C104": 2.27}, "bonded_neighbours_Å": {"O93": "Si72 1.59, Si74 1.77", "Mo96": "12 C at 2.24 to 2.40, Si74 2.84", "C99": "C100 1.40, C104 1.42, C98 1.50, Mo96 2.37", "C100": "H110 1.08, C99 1.40, C101 1.42, Mo96 2.40", "C101": "H111 1.08, C102 1.40, C100 1.42, Mo96 2.37", "C102": "H112 1.08, C101 1.40, C103 1.41, Mo96 2.34", "C103": "H113 1.08, C102 1.41, C104 1.41, Mo96 2.29", "C104": "H114 1.08, C103 1.41, C99 1.42, Mo96 2.27"}, "bader_charges_e": {"O93": -1.67, "Mo96": 1.08, "C99": -0.07, "C100": -0.08, "C101": -0.11, "C102": -0.08, "C103": -0.1, "C104": -0.12, "sum over the atoms from the gas": 0.7}, "gap_eV": {"r²SCAN+rVV10": 2.46, "HSE06-D3(BJ)": 3.26}, "dipole_e_Å": 0.5, "other_bonds_since_the_reactants": "O50–Si71 and Si74–Mo96 formed"}, {"state": "saddle 1", "is": "a saddle", "energy_eV": -0.24, "lengths_Å": {"Mo96–O93": 3.52, "Mo96–C99": 3.13, "Mo96–C100": 2.95, "Mo96–C101": 2.37, "Mo96–C102": 2.33, "Mo96–C103": 2.59, "Mo96–C104": 2.83}, "angles_deg": {"C99–Mo96–O93": 130, "C100–Mo96–O93": 104, "C101–Mo96–O93": 82, "C102–Mo96–O93": 89, "C103–Mo96–O93": 121, "C104–Mo96–O93": 143}, "imaginary_wavenumber_per_cm": 56, "bonded_neighbours_Å": {"O93": "Si72 1.61, Si74 1.72", "Mo96": "9 C at 2.21 to 2.59, O77 2.33, Si74 2.55", "C99": "C100 1.36, C104 1.44, C98 1.50", "C100": "H110 1.08, C99 1.36, C101 1.44", "C101": "H111 1.08, C102 1.42, C100 1.44, Mo96 2.37", "C102": "H112 1.08, C103 1.41, C101 1.42, Mo96 2.33", "C103": "H113 1.08, C104 1.38, C102 1.41, Mo96 2.59"}, "bader_charges_e": {"O93": -1.67, "Mo96": 1.18, "C99": -0.03, "C100": 0.0, "C101": -0.14, "C102": -0.12, "C103": -0.05, "C104": -0.11}, "gap_eV": {"r²SCAN+rVV10": 1.55, "HSE06-D3(BJ)": 2.35}, "dipole_e_Å": 0.49, "other_bonds_since_the_reactants": "Si74–Mo96 and O77–Mo96 formed"}, {"state": "intermediate 1", "is": "a minimum", "energy_eV": -1.07, "lengths_Å": {"Mo96–O93": 3.67, "Mo96–C99": 3.12, "Mo96–C100": 2.53, "Mo96–C101": 2.18, "Mo96–C102": 2.35, "Mo96–C103": 3.19, "Mo96–C104": 3.5}, "other_bonds_since_the_reactants": "Si74–Mo96 and O77–Mo96 formed, and Si74–O77 parted"}, {"state": "saddle 2", "is": "a saddle", "energy_eV": 0.11, "lengths_Å": {"Mo96–O93": 3.31, "Mo96–C99": 3.3, "Mo96–C100": 2.6, "Mo96–C101": 2.18, "Mo96–C102": 2.52, "Mo96–C103": 3.19, "Mo96–C104": 3.54}, "angles_deg": {"C99–Mo96–O93": 146, "C100–Mo96–O93": 122, "C101–Mo96–O93": 102, "C102–Mo96–O93": 112, "C103–Mo96–O93": 136, "C104–Mo96–O93": 154}, "imaginary_wavenumber_per_cm": 77, "bonded_neighbours_Å": {"O93": "Si72 1.61, Si74 1.78", "Mo96": "9 C at 2.17 to 2.60, Si74 2.61", "C99": "C104 1.40, C100 1.40, C98 1.50", "C100": "H110 1.08, C99 1.40, C101 1.43, Mo96 2.60", "C102": "H112 1.08, C103 1.39, C101 1.43, Mo96 2.52", "C103": "H113 1.08, C104 1.39, C102 1.39", "C104": "H114 1.08, C103 1.39, C99 1.40"}, "bader_charges_e": {"O93": -1.65, "Mo96": 1.11, "C99": 0.0, "C100": -0.09, "C101": -0.21, "C102": -0.11, "C103": -0.01, "C104": -0.01}, "gap_eV": {"r²SCAN+rVV10": 1.32, "HSE06-D3(BJ)": 2.16}, "dipole_e_Å": 0.36, "other_bonds_since_the_reactants": "Si74–Mo96 formed"}, {"state": "intermediate 2", "is": "a minimum", "energy_eV": -0.24, "lengths_Å": {"Mo96–O93": 3.22, "Mo96–C99": 3.27, "Mo96–C100": 2.39, "Mo96–C101": 2.17, "Mo96–C102": 2.6, "Mo96–C103": 3.25, "Mo96–C104": 3.59}, "other_bonds_since_the_reactants": "Si74–Mo96 and O91–Mo96 formed"}, {"state": "intermediate 3", "is": "a minimum", "energy_eV": -0.25, "lengths_Å": {"Mo96–O93": 3.2, "Mo96–C99": 3.28, "Mo96–C100": 2.39, "Mo96–C101": 2.16, "Mo96–C102": 2.57, "Mo96–C103": 3.2, "Mo96–C104": 3.57}, "other_bonds_since_the_reactants": "Si74–Mo96 and O91–Mo96 formed"}, {"state": "saddle 3", "is": "a saddle", "energy_eV": 0.0, "lengths_Å": {"Mo96–O93": 2.62, "Mo96–C99": 3.34, "Mo96–C100": 2.49, "Mo96–C101": 2.22, "Mo96–C102": 2.69, "Mo96–C103": 3.36, "Mo96–C104": 3.68}, "angles_deg": {"C99–Mo96–O93": 126, "C100–Mo96–O93": 103, "C101–Mo96–O93": 90, "C102–Mo96–O93": 111, "C103–Mo96–O93": 133, "C104–Mo96–O93": 140}, "imaginary_wavenumber_per_cm": 69, "bonded_neighbours_Å": {"O93": "Si72 1.60, Si74 1.87", "Mo96": "9 C at 2.19 to 2.69, Si74 2.58", "C99": "C104 1.38, C100 1.42, C98 1.51", "C100": "H110 1.08, C99 1.42, C101 1.43, Mo96 2.49", "C102": "H112 1.08, C103 1.38, C101 1.43, Mo96 2.69", "C104": "H114 1.08, C99 1.38, C103 1.41"}, "bader_charges_e": {"O93": -1.62, "Mo96": 1.13, "C99": 0.0, "C100": -0.12, "C101": -0.18, "C102": -0.08, "C103": -0.01, "C104": -0.02}, "gap_eV": {"r²SCAN+rVV10": 1.36, "HSE06-D3(BJ)": 2.16}, "dipole_e_Å": 0.33, "other_bonds_since_the_reactants": "Si74–Mo96 formed"}, {"state": "intermediate 4", "is": "a minimum", "energy_eV": -0.76, "lengths_Å": {"Mo96–O93": 2.1, "Mo96–C99": 3.3, "Mo96–C100": 2.36, "Mo96–C101": 2.18, "Mo96–C102": 2.65, "Mo96–C103": 3.33, "Mo96–C104": 3.68}, "other_bonds_since_the_reactants": "Si74–Mo96 formed, and Si74–O93 parted"}, {"state": "saddle 4", "is": "a saddle", "energy_eV": -0.71, "lengths_Å": {"Mo96–O93": 2.06, "Mo96–C99": 3.42, "Mo96–C100": 2.51, "Mo96–C101": 2.34, "Mo96–C102": 2.97, "Mo96–C103": 3.66, "Mo96–C104": 3.88}, "angles_deg": {"C99–Mo96–O93": 128, "C100–Mo96–O93": 111, "C101–Mo96–O93": 82, "C102–Mo96–O93": 85, "C103–Mo96–O93": 105, "C104–Mo96–O93": 123}, "imaginary_wavenumber_per_cm": 53, "bonded_neighbours_Å": {"O93": "Si72 1.58, Mo96 2.06", "Mo96": "O93 2.06, 8 C at 2.24 to 2.51, Si74 2.51", "C99": "C104 1.38, C100 1.43, C98 1.50", "C100": "H110 1.08, C101 1.42, C99 1.43, Mo96 2.51", "C101": "H111 1.08, C100 1.42, C102 1.42, Mo96 2.34", "C102": "H112 1.08, C103 1.38, C101 1.42", "C103": "H113 1.08, C102 1.38, C104 1.41", "C104": "H114 1.08, C99 1.38, C103 1.41"}, "bader_charges_e": {"O93": -1.51, "Mo96": 1.3, "C99": -0.01, "C100": -0.13, "C101": -0.17, "C102": -0.05, "C103": -0.02, "C104": -0.04}, "moments_muB": {"cell": 0.0, "Mo96": 0.21}, "gap_eV": {"r²SCAN+rVV10": 0.79, "HSE06-D3(BJ)": 1.53}, "dipole_e_Å": 0.22, "other_bonds_since_the_reactants": "Si74–Mo96 formed, and Si74–O93 parted"}, {"state": "intermediate 5", "is": "a minimum", "energy_eV": -1.01, "lengths_Å": {"Mo96–O93": 2.03, "Mo96–C99": 3.55, "Mo96–C100": 2.72, "Mo96–C101": 2.59, "Mo96–C102": 3.32, "Mo96–C103": 4.0, "Mo96–C104": 4.1}, "other_bonds_since_the_reactants": "Si74–Mo96 formed, and Si74–O93 parted"}, {"state": "saddle 5", "is": "a saddle", "energy_eV": -0.7, "lengths_Å": {"Mo96–O93": 1.92, "Mo96–C99": 3.66, "Mo96–C100": 2.91, "Mo96–C101": 3.19, "Mo96–C102": 4.09, "Mo96–C103": 4.63, "Mo96–C104": 4.44}, "angles_deg": {"C99–Mo96–O93": 101, "C100–Mo96–O93": 80, "C101–Mo96–O93": 69, "C102–Mo96–O93": 82, "C103–Mo96–O93": 98, "C104–Mo96–O93": 106}, "imaginary_wavenumber_per_cm": 41, "bonded_neighbours_Å": {"O93": "Si72 1.60, Mo96 1.92", "Mo96": "O93 1.92, C120 2.19, C119 2.21, C122 2.24, C121 2.27, C118 2.31, C117 2.34, Si74 2.54", "C99": "C104 1.39, C100 1.41, C98 1.50", "C101": "H111 1.08, C102 1.39, C100 1.40", "C102": "H112 1.08, C103 1.38, C101 1.39", "C103": "H113 1.08, C102 1.38, C104 1.40", "C104": "H114 1.08, C99 1.39, C103 1.40"}, "bader_charges_e": {"O93": -1.45, "Mo96": 1.34, "C99": -0.01, "C100": -0.1, "C101": -0.05, "C102": -0.02, "C103": -0.02, "C104": -0.03}, "moments_muB": {"cell": 0.0, "Mo96": 0.23, "C121": -0.11}, "gap_eV": {"r²SCAN+rVV10": 0.83, "HSE06-D3(BJ)": 1.63}, "dipole_e_Å": 0.12, "other_bonds_since_the_reactants": "Si74–Mo96 formed, and Si74–O93 parted"}, {"state": "the path's end", "is": "a minimum", "energy_eV": -0.75, "lengths_Å": {"Mo96–O93": 1.86, "Mo96–C99": 4.06, "Mo96–C100": 3.57, "Mo96–C101": 3.85, "Mo96–C102": 4.54, "Mo96–C103": 4.92, "Mo96–C104": 4.71}, "bonded_neighbours_Å": {"O93": "Si72 1.62, Mo96 1.86", "Mo96": "O93 1.86, C120 2.18, C122 2.22, C121 2.23, C119 2.24, C117 2.32, C118 2.35, Si74 2.55", "C99": "C104 1.39, C100 1.40, C98 1.51", "C101": "H111 1.08, C100 1.39, C102 1.39", "C102": "H112 1.08, C103 1.39, C101 1.39", "C103": "H113 1.08, C102 1.39, C104 1.39", "C104": "H114 1.08, C103 1.39, C99 1.39"}, "bader_charges_e": {"O93": -1.41, "Mo96": 1.3, "C99": -0.02, "C100": -0.04, "C101": -0.02, "C102": -0.03, "C103": -0.03, "C104": -0.04}, "gap_eV": {"r²SCAN+rVV10": 1.27, "HSE06-D3(BJ)": 2.2}, "dipole_e_Å": 0.09, "other_bonds_since_the_reactants": "Si74–Mo96 formed, and Si74–O93 parted"}, {"state": "the surface after the step", "is": "a minimum", "lengths_Å": {"Mo96–O93": 1.86}, "bonded_neighbours_Å": {"O93": "Si72 1.62, Mo96 1.86", "Mo96": "O93 1.86, C120 2.20, C122 2.20, C121 2.25, C119 2.26, C117 2.27, C118 2.35, Si74 2.55"}, "bader_charges_e": {"O93": -1.41, "Mo96": 1.29}, "gap_eV": {"r²SCAN+rVV10": 1.36, "HSE06-D3(BJ)": 2.32}, "band_edges_from_the_vacuum_eV": {"r²SCAN+rVV10": {"highest_filled": -4.38, "lowest_empty": -3.02}, "HSE06-D3(BJ)": {"highest_filled": -4.82, "lowest_empty": -2.5}}, "dipole_e_Å": 0.03, "other_bonds_since_the_reactants": "Si74–Mo96 formed, and Si74–O93 parted"}, {"state": "the leaving gas", "is": "a molecule of C₈H₁₀", "bonded_neighbours_Å": {"C99": "C100 1.39, C104 1.39, C98 1.50", "C101": "H111 1.08, C100 1.39, C102 1.39", "C102": "H112 1.08, C101 1.39, C103 1.39", "C103": "H113 1.08, C104 1.39, C102 1.39"}, "bader_charges_e": {"C99": -0.01, "C100": -0.03, "C101": -0.01, "C102": -0.01, "C103": -0.01, "C104": -0.03}, "homo_lumo_gap_eV": {"r²SCAN+rVV10": 5.24, "HSE06-D3(BJ)": 5.97}}, {"state": "the settled product", "bonded_neighbours_Å": {"O93": "Si72 1.63, Mo96 1.90", "Mo96": "O93 1.90, C117 2.20, C121 2.22, C122 2.23, C120 2.23, C118 2.26, C119 2.31, Si74 2.52"}, "bader_charges_e": {"O93": -1.44, "Mo96": 1.26}, "gap_eV": {"r²SCAN+rVV10": 1.49, "HSE06-D3(BJ)": 2.46}, "dipole_e_Å": 0.04}], "vibrations_at_its_top": {"method": "r²SCAN+rVV10, harmonic, with imaginary wavenumbers written as negative", "moving_atoms": "C16H20MoSi", "zero_point_energy_less_the_reactants_eV": 0.02, "wavenumbers_per_cm": [3205, 3198, 3196, 3192, 3190, 3187, 3172, 3153, 3122, 3113, 3107, 3102, 3099, 3095, 3071, 3056, 3024, 3023, 3019, 3012, 1583, 1563, 1534, 1503, 1497, 1495, 1490, 1484, 1479, 1479, 1469, 1468, 1440, 1427, 1398, 1395, 1386, 1343, 1339, 1339, 1331, 1326, 1270, 1263, 1218, 1217, 1184, 1157, 1146, 1141, 1101, 1096, 1072, 1069, 1036, 1025, 1022, 1019, 997, 994, 981, 977, 972, 969, 925, 916, 887, 871, 869, 835, 828, 801, 786, 779, 775, 758, 715, 653, 626, 614, 589, 574, 571, 514, 507, 476, 446, 435, 422, 411, 393, 376, 366, 334, 315, 247, 238, 233, 217, 191, 166, 141, 127, 110, 97, 90, 80, 70, 62, 51, 36, 30, 21, -74]}, "positions_Å": {"saddle 2": "Si72 8.43 5.63 14.59; Si74 7.58 2.65 14.95; O93 8.63 4.09 15.00; Mo96 5.77 3.58 16.59; C97 0.49 1.49 15.75; C98 1.82 1.45 16.49; C99 2.60 2.72 16.30; C100 3.64 2.76 15.36; C101 4.31 3.98 15.02; C102 3.97 5.14 15.79; C103 2.95 5.07 16.74; C104 2.27 3.88 17.00; H105 -0.04 0.54 15.86; H106 -0.16 2.27 16.14; H107 0.63 1.67 14.68; H108 2.41 0.60 16.14; H109 1.63 1.30 17.56; H110 3.86 1.87 14.78; H111 4.88 4.06 14.10; H112 4.39 6.10 15.52; H113 2.67 5.97 17.27; H114 1.46 3.87 17.71; C115 4.97 0.32 19.91; C116 4.61 1.06 18.62; C117 5.52 2.22 18.38; C118 6.82 2.01 17.82; C119 7.75 3.09 17.72; C120 7.35 4.40 17.99; C121 6.03 4.65 18.46; C122 5.18 3.54 18.74; H123 4.29 -0.52 20.08; H124 5.99 -0.07 19.86; H125 4.91 0.98 20.77; H126 3.58 1.42 18.68; H127 4.66 0.38 17.77; H128 7.11 1.03 17.48; H129 8.74 2.89 17.34; H130 8.02 5.23 17.78; H131 5.70 5.66 18.68; H132 4.16 3.72 19.07", "the surface after the step": "Si72 8.31 6.54 14.75; O93 7.78 5.32 15.68; Mo96 6.83 4.13 16.75; C115 2.52 2.19 17.14; C116 3.65 2.83 16.33; C117 4.83 3.16 17.19; C118 5.80 2.17 17.54; C119 6.96 2.48 18.28; C120 7.07 3.76 18.90; C121 5.99 4.67 18.76; C122 4.94 4.43 17.83; H123 1.67 1.97 16.50; H124 2.85 1.26 17.60; H125 2.18 2.86 17.93; H126 3.30 3.75 15.85; H127 3.96 2.15 15.53; H128 5.74 1.21 17.04; H129 7.75 1.75 18.39; H130 7.94 4.01 19.49; H131 6.13 5.68 19.12; H132 4.21 5.19 17.62"}, "notes_on_the_results": {"doubts": ["By intermediate 1, Si74–O77 parted too. The energies include that.", "By intermediate 4, Si74–O93 parted too. The energies include that.", "A lower electronic state turned up at intermediate 5, and was relaxed there. The path itself was followed in a higher one.", "The total spin changes between saddle 4 and intermediate 5. The crossing between the spin states wasn't calculated, and may lie higher or slow the step.", "The total spin changes between intermediate 5 and saddle 5. The crossing between the spin states wasn't calculated, and may lie higher or slow the step.", "At saddle 2 none of the step's own bonds is clearly forming or breaking: each is either well beyond a bond's length or little changed by the unstable mode, in which Mo96 moves most. So it's either a very loose saddle or that of another motion on the way, such as a group's turning. Values that rest on it are this path's, and a better path may lie lower."]}}, {"sort": "addition of the face's O–H to its PhEt ligand and its Mo", "equation": "O–H* + Mo(PhEt)₂ → O–Mo(PhEt)(PhEt·H)*", "reacting_bonds": {"where_the_path's_search_began": "at an OH bonded to one Si, with that group's own hydrogen", "bonds_to_form": ["H92–C99", "Mo96–O91"], "bonds_to_break": ["O91–H92"], "bonds_free_to_break_or_stay": ["Mo96–C99"]}, "outcome": "Two saddles were found on the path.", "values": [{"quantity": "barrier, from the bound molecule to the highest saddle", "eV": {"r²SCAN+rVV10": 1.6, "HSE06-D3(BJ)": 1.7, "optB88-vdW": 1.61, "rev-vdW-DF2": 1.59}, "agreement": "The slab's 4 methods with dispersion span 0.11 eV, or 7% of r²SCAN+rVV10's value."}, {"quantity": "energy of the highest saddle, from the reactants apart", "eV": {"r²SCAN+rVV10": 0.52, "HSE06-D3(BJ)": 0.57, "optB88-vdW": 0.24, "rev-vdW-DF2": 0.62}, "agreement": "The slab's 4 methods with dispersion agree on the sign, and span 0.38 eV, or 73% of r²SCAN+rVV10's value."}, {"quantity": "reaction energy with all the products on the surface, from the reactants apart", "eV": {"r²SCAN+rVV10": -0.57, "HSE06-D3(BJ)": -0.51, "optB88-vdW": -0.87, "rev-vdW-DF2": -0.44}, "agreement": "The slab's 4 methods with dispersion agree on the sign, and span 0.43 eV, or 75% of r²SCAN+rVV10's value."}], "states": [{"state": "saddle 1", "is": "a saddle", "energy_eV": 0.52, "lengths_Å": {"H92–C99": 2.03, "Mo96–O91": 2.76, "O91–H92": 0.98, "Mo96–C99": 2.89}, "angles_deg": {"O91–H92–C99": 148, "Mo96–C99–H92": 65, "H92–O91–Mo96": 79, "C99–Mo96–O91": 62}, "imaginary_wavenumber_per_cm": 109, "bonded_neighbours_Å": {"O91": "H92 0.98, Si72 1.62", "H92": "O91 0.98", "Mo96": "10 C at 2.21 to 2.36", "C99": "C100 1.38, C104 1.45, C98 1.50"}, "bader_charges_e": {"O91": -1.48, "H92": 0.61, "Mo96": 1.12, "C99": -0.07, "sum over the atoms from the gas": 0.07}, "gap_eV": {"r²SCAN+rVV10": 1.02, "HSE06-D3(BJ)": 1.78}, "dipole_e_Å": -0.21, "other_bonds_since_the_reactants": "Mo96–C100 parted"}, {"state": "the path's end", "is": "a minimum", "energy_eV": -0.57, "lengths_Å": {"Mo96–O91": 2.08, "O91–H92": 2.34, "Mo96–C99": 2.97}, "bonded_neighbours_Å": {"O91": "Si72 1.56, Mo96 2.08", "H92": "C99 1.09", "Mo96": "O91 2.08, 11 C at 2.23 to 2.50"}, "bader_charges_e": {"O91": -1.52, "H92": 0.03, "Mo96": 1.44, "C99": 0.12, "sum over the atoms from the gas": 0.73}, "gap_eV": {"r²SCAN+rVV10": 2.2, "HSE06-D3(BJ)": 2.96}, "dipole_e_Å": 0.26}]}], "rates": {"about": "Rates are by transition-state theory, from each named method's energies on r²SCAN+rVV10's structures, with a value for each temperature. The spread is the range of the methods' logarithms. rev-vdW-DF2 and optB88-vdW are close kin, so their agreement shows little. Gases are ideal, with their translation, rigid rotation, symmetry number and spin. Calculated vibrations are r²SCAN+rVV10's harmonic ones, of the whole molecule and of the surface's light atoms that it engages. A small imaginary one counts as real, and any under 50 cm⁻¹ is raised to that. Estimated vibrations come from a rule of ours, which turns a gas's rigid motions into soft vibrations and is fitted to calculated ones, so their prefactors are only typical ones. On 919 calculated states, most of them outside that fit, it misses the free energy's thermal part by 12% on average (about 13-fold in a rate at 280 °C), and by far more with bulky ligands, so it's shifted to match a like calculated state where there is one. Every site is taken to cover 0.2 nm², to match the calculated one, to ignore its neighbours and to trap each molecule that strikes it while it's empty. Desorption follows from that by detailed balance. “At once” marks a constant over kT/h, about 10¹³ s⁻¹, where this theory fails and no spread is given. A reaction's rate is how fast an unreacted site is converted for good, if that were its only reaction. A product can fall back until its by-product leaves, or until a further step uses it up, which is assumed to take a second. Only the time that a site spends unreacted is counted, so a rate can exceed that step's. The rate includes the wait for a molecule, so it can't exceed the collisions, and methods that all reach that limit may still differ on the barrier. Tunnelling, other conformers and a weakly bound molecule's free gliding are left out, so the spread isn't the whole error. These are single steps on an ideal face, and not rates of growth.", "celsius": [150, 250, 350, 450], "gas_pressure_Pa": 10, "log10_collisions_with_a_site_per_second": [4.2, 4.1, 4.1, 4.0], "the_whole_molecule": {"vibrations": "calculated", "entropy_of_adsorption_J_per_mol_K_at_250_C_and_1_bar": -212, "desorption": {"log10_prefactor_per_second_at_250_C": 19.0, "arrhenius_activation_energy_eV_at_250_C": {"r²SCAN+rVV10": 0.91, "rev-vdW-DF2": 0.79, "optB88-vdW": 1.2, "HSE06-D3(BJ)": 0.96}, "log10_rate_constant_per_second": {"rev-vdW-DF2": [9.5, 11.3, 12.5, "at once"], "optB88-vdW": [4.7, 7.5, 9.3, 10.6], "HSE06-D3(BJ)": [7.5, 9.7, 11.2, 12.3]}}, "log10_share_of_sites_taken_if_it_did_not_react": {"r²SCAN+rVV10": [-3.9, -6.1, -7.5, -8.5], "rev-vdW-DF2": [-5.3, -7.2, -8.5, -9.4], "optB88-vdW": [-0.7, -3.3, -5.2, -6.5], "HSE06-D3(BJ)": [-3.4, -5.6, -7.1, -8.2], "spread": [4.6, 3.9, 3.3, 2.9]}}, "reactions": [{"equation": "Mo(PhEt)₂ → Mo(PhEt)* + PhEt, with further changes of bonds", "vibrations": "calculated", "over_its_transition_state_from_the_bound_molecule": {"log10_prefactor_per_second_at_250_C": 13.8, "arrhenius_activation_energy_eV_at_250_C": {"r²SCAN+rVV10": 1.16, "rev-vdW-DF2": 1.17, "optB88-vdW": 1.05, "HSE06-D3(BJ)": 1.28}, "log10_rate_constant_per_second": {"r²SCAN+rVV10": [0.0, 2.6, 4.4, 5.7], "rev-vdW-DF2": [-0.1, 2.6, 4.4, 5.7], "optB88-vdW": [1.4, 3.8, 5.4, 6.6], "HSE06-D3(BJ)": [-1.3, 1.6, 3.5, 5.0], "spread": [2.7, 2.2, 1.9, 1.6]}}, "log10_reverse_rate_constant_per_second": {"r²SCAN+rVV10": [2.5, 4.4, 5.7, 6.6], "rev-vdW-DF2": [2.3, 4.3, 5.6, 6.5], "optB88-vdW": [1.7, 3.7, 5.1, 6.1], "HSE06-D3(BJ)": [0.1, 2.4, 4.0, 5.2], "spread": [2.4, 2.0, 1.7, 1.4]}, "desorption_of_its_by_product": {"log10_prefactor_per_second_at_250_C": 18.1, "arrhenius_activation_energy_eV_at_250_C": {"r²SCAN+rVV10": 0.61, "optB88-vdW": 0.78, "HSE06-D3(BJ)": 0.67}, "log10_rate_constant_per_second": {"r²SCAN+rVV10": [10.9, 12.3, "at once", "at once"], "rev-vdW-DF2": ["at once", "at once", "at once"], "optB88-vdW": [8.8, 10.6, 11.8], "HSE06-D3(BJ)": [11.7, 12.7, "at once"]}}, "log10_chance_that_a_colliding_molecule_reacts_before_it_leaves": {"r²SCAN+rVV10": [-7.5, -7.1, -6.8], "rev-vdW-DF2": [-9.6, -8.7, -7.7], "optB88-vdW": [-3.3, -3.7, -3.9, -4.0], "HSE06-D3(BJ)": [-8.9, -8.2, -7.7, -7.3]}, "log10_rate_per_site_per_second_if_it_were_the_only_reaction": {"r²SCAN+rVV10": [-3.9, -3.4, -3.1, -2.8], "rev-vdW-DF2": [-5.4, -4.6, -4.1, -3.6], "optB88-vdW": [0.7, 0.4, 0.2, 0.0], "HSE06-D3(BJ)": [-4.7, -4.1, -3.6, -3.2], "spread": [6.1, 5.0, 4.3, 3.6]}}, {"equation": "O–H* + Mo(PhEt)₂ → O–Mo(PhEt)(PhEt·H)*", "note": "By r²SCAN+rVV10 at 250 °C its product mostly falls back, so its rate rests on the assumed further step, and would be higher if that is quicker.", "vibrations": "calculated and estimated", "over_its_transition_state_from_the_bound_molecule": {"log10_prefactor_per_second_at_250_C": 13.8, "log10_rate_constant_per_second": {"r²SCAN+rVV10": [-4.8, -1.2, 1.2, 2.9], "rev-vdW-DF2": [-4.7, -1.1, 1.3, 3.0], "optB88-vdW": [-4.9, -1.3, 1.1, 2.9], "HSE06-D3(BJ)": [-5.9, -2.2, 0.4, 2.3], "spread": [1.2, 1.1, 0.9, 0.7]}}, "log10_rate_per_site_per_second_if_it_were_the_only_reaction": {"r²SCAN+rVV10": [-8.9, -9.5, -10.3, -10.8], "rev-vdW-DF2": [-10.7, -11.3, -11.7], "optB88-vdW": [-5.6, -6.6, -7.8, -8.7], "HSE06-D3(BJ)": [-9.5, -10.1, -10.7, -11.2]}}]}, "run_times": ["placing of the adsorbate's starts, by geometry alone: 7 s on 4 vCPUs (AMD EPYC).", "relaxations with a learned potential, and not DFT, 2 runs (132 atoms): 2 to 47 s each on one shared H100.", "anneals by molecular dynamics, and relaxations with a learned potential, and not DFT, 3 runs (114 to 132 atoms): 35 to 81 s each on one shared H100.", "search for poses with the learned potential PET-MAD-S 1.6.0 and D3 (132 atoms): 2,057 s on 16 vCPUs (AMD EPYC).", "r²SCAN+rVV10 relaxation, with the learned potential PET-MAD choosing the steps, 14 runs (95 to 132 atoms): 38 to 938 s each on 16 vCPUs (AMD EPYC, Intel Xeon).", "r²SCAN+rVV10 single point, with a search for lower electronic states, 35 runs (95 to 132 atoms): 46 to 701 s each on 16 vCPUs (AMD EPYC, Intel Xeon).", "r²SCAN+rVV10 relaxation of a molecule in the DFT code, with the learned potential PET-MAD choosing the steps, 2 runs (37 atoms): 103 to 442 s each on 16 vCPUs (AMD EPYC).", "r²SCAN+rVV10 single point of a molecule in the DFT code, with a search for lower electronic states (37 atoms): 60 s on 16 vCPUs (AMD EPYC).", "search for the step's paths with the learned potential PET-MAD and D3(BJ), 2 runs (132 atoms): 7,174 to 12,308 s each on 16 vCPUs (AMD EPYC).", "first guesses at the step's saddles with the learned potential PET-MAD and D3(BJ), 2 runs (132 atoms): 695 to 697 s each on 16 vCPUs (AMD EPYC).", "searches for saddles and their ends with a learned potential, and not DFT, 6 runs (132 atoms): 16 to 621 s each on one shared H100.", "turning groups about their bonds, with no energies, 2 runs: 3 to 4 s each on 4 vCPUs (AMD EPYC).", "checks of the proposed structures with the learned potential PET-MAD and D3(BJ), 2 runs (132 atoms): 490 to 731 s each on 8 vCPUs (AMD EPYC).", "r²SCAN+rVV10 search for saddles and their ends in the DFT code, with the learned potential PET-MAD choosing the steps, 3 runs (132 atoms): 8,147 to 14,833 s each on 32 vCPUs (AMD EPYC, Intel Xeon).", "r²SCAN+rVV10 relaxation of a molecule in the DFT code, with the learned potential PET-MAD choosing the steps (18 atoms): 39 s on 8 vCPUs (AMD EPYC).", "r²SCAN+rVV10 single point of a molecule in the DFT code, with a search for lower electronic states (18 atoms): 65 s on 8 vCPUs (AMD EPYC).", "rev-vdW-DF2 single point, with a search for lower electronic states, 2 runs (95 to 114 atoms): 59 to 72 s each on 16 vCPUs (AMD EPYC, Intel Xeon).", "optB88-vdW single point, with a search for lower electronic states, 2 runs (95 to 114 atoms): 42 to 333 s each on 16 vCPUs (AMD EPYC, Intel Xeon).", "HSE06-D3(BJ) single point, with a search for lower electronic states, 2 runs (95 to 114 atoms): 133 to 1,047 s each on 16 vCPUs (AMD EPYC, Intel Xeon).", "ωB97M-V single point, with a search for lower electronic states (114 atoms): 2,183 s on 16 vCPUs (Intel Xeon).", "rev-vdW-DF2 single point of a molecule in the DFT code, with a search for lower electronic states (37 atoms): 53 s on 16 vCPUs (AMD EPYC).", "optB88-vdW single point of a molecule in the DFT code, with a search for lower electronic states (37 atoms): 33 s on 16 vCPUs (AMD EPYC).", "HSE06-D3(BJ) single point of a molecule in the DFT code, with a search for lower electronic states (37 atoms): 13 s on one H200.", "rev-vdW-DF2 single point of a molecule in the DFT code, with a search for lower electronic states (18 atoms): 36 s on 8 vCPUs (AMD EPYC).", "optB88-vdW single point of a molecule in the DFT code, with a search for lower electronic states (18 atoms): 38 s on 8 vCPUs (AMD EPYC).", "HSE06-D3(BJ) single point of a molecule in the DFT code, with a search for lower electronic states (18 atoms): 50 s on 8 vCPUs (AMD EPYC).", "rev-vdW-DF2 single points on 8 structures in the DFT code, with a search for lower electronic states (132 atoms): 2,021 s on 16 vCPUs (Intel Xeon).", "optB88-vdW single points on 8 structures in the DFT code, with a search for lower electronic states (132 atoms): 1,356 s on 16 vCPUs (Intel Xeon).", "HSE06-D3(BJ) single points on 8 structures in the DFT code, with a search for lower electronic states (132 atoms): 2,695 s on 16 vCPUs (AMD EPYC).", "rev-vdW-DF2 single points on 4 structures in the DFT code, with a search for lower electronic states (132 atoms): 222 s on 16 vCPUs (AMD EPYC).", "optB88-vdW single points on 4 structures in the DFT code, with a search for lower electronic states (132 atoms): 259 s on 16 vCPUs (AMD EPYC).", "HSE06-D3(BJ) single points on 4 structures in the DFT code, with a search for lower electronic states (132 atoms): 892 s on 16 vCPUs (AMD EPYC).", "r²SCAN+rVV10 force constants by finite differences in the DFT code, 14 runs (37 to 132 atoms): 101 to 3,794 s each on 16 vCPUs (AMD EPYC, Intel Xeon).", "r²SCAN+rVV10 force constants by finite differences in the DFT code (18 atoms): 475 s on 8 vCPUs (AMD EPYC)."]}